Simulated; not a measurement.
{"formula": "NaFe2Cl6", "space_group": "C2", "property": "magnetic ground state among collinear orders", "method": {"name": "r²SCAN+U+rVV10 (U = 2.5 eV on Fe)", "program": "dft", "known_error": "On oxides and halides with a U in our tests, it told rightly whether a magnet has a net moment or is an antiferromagnet in 158 of 184, missed measured ordered moments by 0.3 μB on average, and gave an order to 10 of 11 that really have none. Its competing phases and elements may have used any of our builds. Put on one zero, their energies agreed within 0.13 meV per atom in nine of ten, but about one magnetic run in fifty ended in another state."}, "notes": ["The moments are spins alone, and a site's is that within a sphere whose radius is about 0.4 of its atom's shortest bond.", "A label such as Fe1 counts that element's sites, in the structure's order.", "In our tests on five chlorides and bromides, the gap in r²SCAN with a U was up to 1.5 eV too narrow.", "With a U, an order of the d orbitals can distort a crystal far more than it really does."], "caution": "Some of these results are doubtful; see the notes after them.", "values": {"magnetic_order": "antiferromagnetic", "kind_of_order_is_decided_in_this_method": false, "net_moment_μB_per_formula_unit": 0.0, "site_moments_μB": {"Fe1": [3.88, -3.88], "Fe2": [3.42, -3.42], "Cl1": [0.05, -0.05], "Cl3": [0.14, -0.14], "Cl4": [0.17, -0.17], "Cl2": [0.06, -0.06], "Cl6": [0.1, -0.1], "Cl5": [0.11, -0.11]}, "list_of_orders": [{"order": "the ground state's order (spins opposed in all of the Fe1–Fe2 pairs at 3.74 Å, all at 3.91 Å, none at 4.68 Å and all of the Fe1–Fe1 pairs at 4.87 Å)", "energy_meV_per_magnetic_atom": -13.6}, {"order": "spins opposed in all of the Fe1–Fe2 pairs at 3.74 Å, all at 3.91 Å, all at 4.68 Å and none of the Fe1–Fe1 pairs at 4.87 Å", "energy_meV_per_magnetic_atom": -13.4}, {"order": "spins opposed in all of the Fe1–Fe2 pairs at 3.74 Å, all at 3.91 Å, all at 4.68 Å and all of the Fe1–Fe1 pairs at 4.87 Å", "energy_meV_per_magnetic_atom": -13.1}, {"order": "parallel spins", "energy_meV_per_magnetic_atom": 0}]}, "structure": {"cell": {"a": 12.719, "b": 11.504, "c": 6.485, "beta": 100.41}, "sites": [["Na", "2a", 0, 0, 0], ["Na", "2b", 0, 0.2057, 0.5], ["Fe", "4c", 0.1943, 0.5188, 0.5404], ["Fe", "4c", 0.2032, 0.6983, 0.031], ["Cl", "4c", 0.1172, 0.1849, 0.8862], ["Cl", "4c", 0.1168, 0.8413, 0.8436], ["Cl", "4c", 0.1295, 0.019, 0.3956], ["Cl", "4c", 0.1321, 0.3655, 0.3616], ["Cl", "4c", 0.1336, 0.6762, 0.3531], ["Cl", "4c", 0.1356, 0.5221, 0.8465]], "relaxed_in": "r²SCAN+U+rVV10 (U = 2.5 eV on Fe)", "starting_structure": "a calculated one from the Alexandria database"}, "ground_state": {"method": "r²SCAN+U+rVV10", "program": "dft", "energy_above_hull_meV_per_atom": 71}, "notes_on_the_results": {"notes": ["By their coarse meshes of k-points, the list's energies can be several meV off.", "The crystal's relaxation began in space group C2/c with 18 atoms in the primitive cell, and didn't keep that symmetry.", "The magnetic order is undecided, since the lowest states are too close to rank with confidence. One of them has a net moment of 1.0 μB per formula unit, and the values are for another. Spins are opposed in all of the Fe1–Fe2 pairs at 3.78 Å and in all at 3.92 Å. The spins form (110) layers 1.4 to 3.6 Å apart, two up and two down.", "This is the lowest state found from 19 collinear starts. The list's distances and energies, per Fe, are from rougher runs with fewer k-points, on the structure relaxed from parallel spins. With the two compared states relaxed and with the full k-points, this state lies 15.4 meV per Fe below parallel spins. The list leaves out further states, from −12.9 up.", "The electrons with a U may settle in several states, and this is the lowest that a search found in this cell. The orbitals with a U have less symmetry than the starting structure, and the atoms were free to follow. A run that starts from free atoms' orbitals, with high parallel spins, ends instead in a metal. That lies 4 meV per atom above the lowest state that a search of the orbitals finds, with both on a starting guess that a learned potential had relaxed and DFT hadn't."]}}